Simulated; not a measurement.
{"formula": "NaBaB5O9", "space_group": "P2_1/c", "property": "orbital make-up of the electronic states", "method": {"name": "r²SCAN, with Löwdin's projections of the states", "program": "our DFT code", "known_error": "In our tests on 61 crystals, our DFT code and VASP agreed within 0.05 eV on a centre and 1 point on a share nine times in ten, but another choice of orbitals often changes a share by 10 to 60% of itself, and typically moves a centre by 0.1 eV, or by 0.3 for an early metal's d and 0.7 for a metal's p."}, "notes": ["Our DFT code projects the states on free atoms' orbitals, made orthogonal by Löwdin's method, and our own script averages over energy, so counts and shares are approximate.", "A shell's centre is the mean energy of the middle 80% of its filled states, over all its element's atoms, and its marks are the means around their 10% and 90% points. Its count includes its share of the bonds, so a formally empty shell has one too.", "What a shell has below the lowest energy that is counted, as in the 2s bands of N, O and F, is left out, so its count can be short.", "Energies are from the valence-band top, and states are counted down to −12 eV, or −17 for Ba 5p. A shell may have gaps between its marks, so its centre is a mean and needn't be a level. Weight in a distant band can pull a mark far out, and the centre too.", "The shares of the highest filled and the lowest empty state are means over any states that are degenerate with them. Those within 0.3 eV can differ, since a flatter band nearby can outweigh that state.", "The empty d shell of Ba is projected on for the shares, and not for the counts.", "The d shell of Ba is wide enough to take in part of the neighbours' states, so its weight in the filled states can be too high.", "These states are calculated without spin–orbit coupling, which would split Ba 5p.", "The remaining notes are on the crystal's structure and ground state.", "The gap in r²SCAN is typically 20 to 30% too narrow, by our tests."], "caution": "Some of these results are doubtful; see the notes after them.", "values": {"filled_shells": {"Ba 5p": {"electrons_per_atom": 5.9, "centre_eV": -9.98, "lower_mark_eV": -10.1, "upper_mark_eV": -8.3}, "B 2p": {"electrons_per_atom": 1.1, "centre_eV": -4.98, "lower_mark_eV": -7.6, "upper_mark_eV": -2.2}, "O 2p": {"electrons_per_atom": 5.0, "centre_eV": -2.89, "lower_mark_eV": -7.2, "upper_mark_eV": -0.5}}, "shares_within_0.3_eV_of_the_valence_band_top_percent": {"O 2p": 94, "Ba 5d": 2, "B 2p": 1, "the rest": 3}, "shares_within_0.3_eV_of_the_conduction_band_bottom_percent": {"Ba 5d": 27, "B 2p": 5, "O 2p": 4, "the rest": 64}, "shares_of_the_highest_filled_state_percent": {"O 2p": 94, "Ba 5d": 1, "B 2p": 1, "the rest": 4}, "shares_of_the_lowest_empty_state_percent": {"Ba 5d": 22, "B 2p": 3, "O 2p": 2, "the rest": 73}}, "structure": {"cell": {"a": 6.592, "b": 13.967, "c": 8.42, "beta": 105.07}, "sites": [["Na", "4e", 0.0417, 0.0812, 0.3578], ["Ba", "4e", 0.4151, 0.7154, 0.4431], ["B", "4e", 0.0354, 0.1507, 0.8467], ["B", "4e", 0.0707, 0.2486, 0.6072], ["B", "4e", 0.3092, 0.5554, 0.7543], ["B", "4e", 0.3169, 0.1128, 0.711], ["B", "4e", 0.3979, 0.5561, 0.1492], ["O", "4e", -0.0036, 0.1759, 0.0059], ["O", "4e", 0.0202, 0.7357, 0.7653], ["O", "4e", 0.1004, 0.5682, 0.722], ["O", "4e", 0.2265, 0.1885, 0.5856], ["O", "4e", 0.2518, 0.1258, 0.8597], ["O", "4e", 0.2594, 0.02, 0.6329], ["O", "4e", 0.3306, 0.6457, 0.1277], ["O", "4e", 0.3845, 0.036, 0.3001], ["O", "4e", 0.449, 0.6272, 0.7467]], "relaxed_in": "r²SCAN", "starting_structure": "a calculated one from the Materials Project"}, "ground_state": {"method": "r²SCAN", "program": "our DFT code", "energy_above_hull_meV_per_atom": 0, "magnetic_order": "none"}, "notes_on_the_results": {"notes": ["The highest energy at which Ba 5p holds most of the states is −9.83 eV, and the next band begins 0.90 eV above that.", "The rest of the states lies in shells that aren't named, such as most elements' outer s, or in no orbital, as between the atoms. At the conduction-band bottom it is so large that the named shells are a poor description. Most metals' empty p shells aren't projected on, so their neighbours' counts and shares take in part of that weight."]}, "run_times": {"this_property": ["Our DFT code, r²SCAN single point with density of states, 2 runs (64 atoms, 36 k-points, 252-point k-mesh for the density of states): 2.9 to 3.2 min each on 16 vCPUs (AMD EPYC).", "Of these, the runs added for the analysis of the shells (methods run: r²SCAN) used 47 vCPU-minutes.", "Of these, the runs added for the analysis of the band edges (methods run: r²SCAN) used 51 vCPU-minutes.", "A calculation may also rest on runs that weren't added for it."]}}